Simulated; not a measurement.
{"formula": "CdSe", "space_group": "P6_3mc", "property": "the elastic constants, and the bulk, shear and Young's moduli", "method": {"name": "small strains, starting from the crystal as relaxed in MS2", "program": "VASP 6.6.1", "run_in": "MS2", "as_run": ["VASP strained the relaxed crystal, in MS2."], "in_general": "The cell is strained slightly along each independent direction, its atoms are relaxed, and the elastic constants are read from the stresses, in the ground state's own method and magnetic order. The moduli are Hill's means for a dense polycrystal at 0 K. They say how a perfect crystal gives at first, and nothing of when it yields or breaks. Our DFT code, VASP or ABINIT gives the forces and stresses, and our own scripts fit the constants to them. Outside our DFT code they also relax the atoms, and they correct VASP's stress for its cutoff."}, "notes": ["VASP strained the relaxed crystal, in MS2."], "values": {"bulk_modulus_in_GPa": 51, "shear_modulus_in_GPa": 15, "Young's_modulus_in_GPa": 40}, "structure": {"cell": {"a": 4.322, "c": 7.049}, "sites": [["Cd", "2b", "1/3", "2/3", 0], ["Se", "2b", "1/3", "2/3", 0.3758]], "relaxed_in": "MS2", "starting_structure": "a measured one from the Crystallography Open Database"}, "notes_on_the_results": {"notes": ["Elastic constants in GPa (atoms relaxed under strains of about 1%, x along a and y in the plane of a and b): C₁₁ = 72.0, C₁₂ = 43.8, C₁₃ = 36.9, C₃₃ = 80.7, C₄₄ = 12.6.", "A polycrystal, by Hill's mean: bulk modulus 51.1 GPa, shear modulus 14.7 GPa, Young's modulus 40.2 GPa, Poisson's ratio 0.37."]}, "run_times": {"this_calculation": ["The learned potential PET-OMat, finite-difference Hessian to precondition DFT's relaxation, 5 runs (4 atoms): 10 to 13 s each on 4 vCPUs (Intel Xeon), summing to 55 s.", "VASP, MS2 relaxation in a fixed cell for the elastic constants, 4 runs (4 atoms, 600 k-points): from 60 s (2 steps) to 2.9 min (3 steps) on 16 vCPUs, summing to 8.0 min.", "VASP, MS2 relaxation in a fixed cell for the elastic constants (4 atoms, 600 k-points, 3 steps): 3.2 min on 4 vCPUs (Intel Xeon).", "Together these used 2.4 vCPU-hours."]}}